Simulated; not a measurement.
{"formula": "Nb3B3C", "space_group": "Cmcm", "property": "relaxed structure and formation energy", "method": {"name": "r²SCAN", "program": "dft", "known_error": "On alloys and other crystals with few anions or none in our tests, it missed measured formation enthalpies by 0.05 eV per atom and volumes by 1.5% on average. Its competing phases and elements may have used any of our builds. Put on one zero, their energies agreed within 0.13 meV per atom in nine of ten, but about one magnetic run in fifty ended in another state."}, "notes": ["A learned potential took the relaxation's first steps, and DFT finished it. No distortion of lower symmetry was looked for, except any that an order of spins or orbitals brings, so the crystal may be unstable against one.", "The hull is built from a list of measured and predicted phases of these elements, in the same method. Most of those were relaxed by a learned potential and then loosely by DFT, which in a few left the potential's cell as it was.", "In our tests the cohesive energies of 22 transition metals missed by 0.4 eV per atom on average, and a compound carries its elements' errors in proportion.", "The states at the Fermi level are averaged over about 0.1 eV.", "A label such as Nb1 counts that element's sites, in the structure's order.", "The formation energy is relative to bcc Nb, α-rhombohedral B and graphite.", "Our list of phases has no other structure of this formula, so none was compared."], "structure": {"cell": {"a": 3.265, "b": 28.697, "c": 3.131}, "sites": [["Nb", "4c", 0, 0.0468, 0.25], ["Nb", "4c", 0, 0.7126, 0.25], ["Nb", "4c", 0, 0.862, 0.25], ["B", "4c", 0, 0.421, 0.25], ["B", "4c", 0, 0.4845, 0.25], ["B", "4c", 0, 0.6124, 0.25], ["C", "4c", 0, 0.7877, 0.25]], "relaxed_in": "r²SCAN", "before_relaxation": {"source": "a measured one from the Crystallography Open Database", "space_group": "Cmcm", "cell": {"a": 3.265, "b": 28.71, "c": 3.128}, "sites": [["Nb", "4c", 0, 0.0469, 0.25], ["Nb", "4c", 0, 0.7124, 0.25], ["Nb", "4c", 0, 0.8618, 0.25], ["B", "4c", 0, 0.4209, 0.25], ["B", "4c", 0, 0.4844, 0.25], ["B", "4c", 0, 0.6129, 0.25], ["C", "4c", 0, 0.7878, 0.25]]}}, "values": {"formation_energy_eV_per_atom": -0.779, "energy_above_hull_meV_per_atom": 2, "cohesive_energy_eV_per_atom": 7.28, "band_gap_eV": 0.0, "states_at_fermi_level_per_eV_per_atom": 0.22, "unenhanced_sommerfeld_coefficient_mJ_per_K2_per_mol_of_atoms": 0.52, "density_g_per_cm3": 7.32, "volume_Å3_per_atom": 10.48, "magnetic_order": "none", "dimensions_of_bonding": 3, "is_polar": false, "nearest_neighbours_Å": {"B–B": 1.8, "Nb–C": 2.13, "Nb–B": 2.35}, "neighbours": {"Nb1": "12 B at 2.42 to 2.49 Å and 8 Nb at 3.05 to 3.27 Å", "Nb2": "5 C (1 at 2.15 and 4 at 2.26 Å), 1 B at 2.87 Å and 12 Nb at 3.11 to 3.27 Å [NbC₅B octahedron, uneven bonds]", "Nb3": "1 C at 2.13 Å, 6 B (2 at 2.35 and 4 at 2.38 Å) and 10 Nb at 3.05 to 3.27 Å", "B1 and B2": "3 B at 1.80 to 1.84 Å and 6 Nb at 2.35 to 2.44 Å", "B3": "2 B at 1.84 Å (117° apart) and 6 Nb (4 at 2.38 and 2 at 2.49 Å)", "C": "6 Nb (1 at 2.13, 1 at 2.15 and 4 at 2.26 Å)"}, "lowest_mixture_of_other_formulas": [{"formula": "Nb7B6C3", "space_group": "Cmmm", "share_of_atoms": 0.762, "formation_energy_eV_per_atom": -0.77, "structure_is_from": "the Materials Project"}, {"formula": "Nb2B3", "space_group": "Cmcm", "share_of_atoms": 0.238, "formation_energy_eV_per_atom": -0.819, "structure_is_from": "the Materials Project"}], "energy_above_that_mixture_meV_per_atom": 2}, "measured": ["Measured at an unlisted temperature: a = 3.265 Å, b = 28.710 Å and c = 3.128 Å (Angew. Chem. Int. ed. 40, 1445, 2001; COD 1535273). The relaxed volume is 0.1% larger. In the measured cell, the relaxed fractional coordinates put every atom within 0.02 Å of its measured place.", "Measured: volume 10.47 Å³/atom (diffraction)."], "notes_on_the_results": {"notes": ["Through its 5 C, Nb2 shares edges with 8 Nb, and corners with 9 Nb (Nb–C–Nb 90 to 180°). Through its 1 C, Nb3 shares corners with 5 Nb (Nb–C–Nb 90 to 180°). That count leaves out B.", "The relaxed crystal is itself among the listed phases, one from the Materials Project, and the Materials Project or the COD lists a sample in its space group.", "No lower state came from starting with parallel spins.", "Its electrons could fill whole bands, but these overlap the next by at least 1.69 eV."]}, "run_times": {"relaxation_and_ground_state": ["r²SCAN single point, 5 runs (14 atoms): from 6 s (56 k-points, spin-polarised) to 32 s (576 k-points) on 4 vCPUs, summing to 66 s.", "r²SCAN relaxation, 2 runs (14 atoms): 19 s (252 k-points, 5 steps) and 48 s (576 k-points, 4 steps) on 4 vCPUs (Intel Xeon).", "r²SCAN single point with band energies (14 atoms, 288 k-points, bands at 286 k-points): 32 s on 4 vCPUs (Intel Xeon 6975P-C).", "Together these used 11 vCPU-minutes."]}}